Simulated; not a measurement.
{"formula": "MnNiSi2", "space_group": "P2_1", "property": "orbital make-up of the electronic states", "method": {"name": "r²SCAN, with Löwdin's projections of the states", "program": "our DFT code", "known_error": "In our tests on 61 crystals, our DFT code and VASP agreed within 0.05 eV on a centre and 1 point on a share nine times in ten, but another choice of orbitals often changes a share by 10 to 60% of itself, and typically moves a centre by 0.1 eV, or by 0.3 for an early metal's d and 0.7 for a metal's p."}, "notes": ["Our DFT code projects the states on free atoms' orbitals, made orthogonal by Löwdin's method, and our own script averages over energy, so counts and shares are approximate.", "A shell's centre is the mean energy of the middle 80% of its filled states, over all its element's atoms, and its marks are the means around their 10% and 90% points. Its count includes its share of the bonds, so a formally empty shell has one too.", "Energies are from the Fermi level, and states are counted down to −12 eV, or −17 for Si 3p. A shell may have gaps between its marks, so its centre is a mean and needn't be a level. Weight in a distant band can pull a mark far out, and the centre too.", "Densities of states are of both spins, and are converged to about 5%, except beside narrow peaks and in dips. Those at the Fermi level are averaged over about 0.1 eV, so beside a steep edge they take in its tail.", "The rest of the states lies in shells that aren't named, such as most elements' outer s, or in no orbital, as between the atoms. Most metals' empty p shells aren't projected on, so their neighbours' counts and shares take in part of that weight.", "The remaining notes are on the crystal's structure and ground state.", "A non-collinear magnetic order, of which none was calculated, may be lower.", "r²SCAN can give a metal moments that are too large, or that the real one lacks, and can choose the wrong order."], "values": {"filled_shells": {"Mn 3d": {"electrons_per_atom": 6.1, "centre_eV": -2.21, "lower_mark_eV": -5.1, "upper_mark_eV": -0.6}, "Ni 3d": {"electrons_per_atom": 8.9, "centre_eV": -2.9, "lower_mark_eV": -4.9, "upper_mark_eV": -1.2}, "Si 3p": {"electrons_per_atom": 2.9, "centre_eV": -5.16, "lower_mark_eV": -9.9, "upper_mark_eV": -1.6}}, "states_at_the_fermi_level_per_eV_per_atom": 0.18, "mean_states_per_eV_per_atom_in_ranges_from_the_fermi_level": {"−1.5 to 0 eV": 0.7, "−0.3 to 0 eV": 0.34, "0 to 0.3 eV": 0.32, "0 to 1.5 eV": 0.35}, "shares_at_the_fermi_level_percent": {"Mn 3d": 51, "Ni 3d": 22, "Si 3p": 17, "the rest": 10}, "states_at_the_fermi_level_per_eV_per_atom_of_its_element": {"Mn 3d": 0.36, "Ni 3d": 0.16, "Si 3p": 0.061}}, "structure": {"cell": {"a": 4.489, "b": 4.448, "c": 4.513, "beta": 90.17}, "sites": [["Mn", "2a", 0.1355, 0, 0.396], ["Ni", "2a", 0.3609, 0.2842, 0.9003], ["Si", "2a", 0.1543, 0.8025, 0.9073], ["Si", "2a", 0.3547, 0.4866, 0.4106]], "relaxed_in": "r²SCAN", "starting_structure": "a calculated one from the Materials Project"}, "ground_state": {"method": "r²SCAN", "program": "our DFT code", "energy_above_hull_meV_per_atom": 29, "magnetic_order": "antiferromagnetic"}, "notes_on_the_results": {"notes": ["Within 1.5 eV of the Fermi level the density of states, per eV and atom and averaged over about 0.1 eV, is highest (0.99) at −1.05 eV. Within 1.5 eV of the Fermi level it is lowest (0.18) at the Fermi level."]}, "run_times": {"this_property": ["Our DFT code, r²SCAN single point with density of states (16 atoms, 256 k-points, 1,800-point k-mesh for the density of states, spin-polarised): 2.1 min on 16 vCPUs (AMD EPYC)."]}}